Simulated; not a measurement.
{"formula": "VCrB3", "space_group": "Cmcm", "property": "relaxed structure and formation energy", "method": {"name": "r²SCAN", "program": "dft", "known_error": "On magnetic metals in our tests, it missed measured formation enthalpies by 0.08 eV per atom and volumes by 2% on average. Its competing phases and elements may have used any of our builds. Put on one zero, their energies agreed within 0.13 meV per atom in nine of ten, but about one magnetic run in fifty ended in another state."}, "notes": ["A learned potential took the relaxation's first steps, and DFT finished it. No distortion of lower symmetry was looked for, except any that an order of spins or orbitals brings, so the crystal may be unstable against one.", "The hull is built from a list of measured and predicted phases of these elements, in the same method. Most of those were relaxed by a learned potential and then loosely by DFT, which in a few left the potential's cell as it was.", "In our tests the cohesive energies of 22 transition metals missed by 0.4 eV per atom on average, and a compound carries its elements' errors in proportion.", "The states at the Fermi level are averaged over about 0.1 eV.", "A label such as B1 counts that element's sites, in the structure's order.", "The formation energy is relative to bcc V, antiferromagnetic bcc Cr and α-rhombohedral B.", "Our list of phases has no other structure of this formula, so none was compared.", "r²SCAN puts the magnetic metals Cr, Fe and Co too low in energy beside many of their compounds, so one that has been made can seem unstable, most of all where that element is among its competing phases. In our tests, the formation energies of CoSb, Co₂P, Zr₂Co, HfCo₂, FeGe, FeSi and Cr₃Si lay about 0.1 to 0.2 eV per atom above measured ones, but those of Pt's alloys with Cr or Fe (CrPt₃, FePt, FePt₃ and Fe₃Pt) lay about as far below.", "r²SCAN can give a metal moments that are too large, or that the real one lacks, and can choose the wrong order."], "values": {"formation_energy_eV_per_atom": -0.643, "energy_above_hull_meV_per_atom": 0, "cohesive_energy_eV_per_atom": 5.99, "band_gap_eV": 0.0, "states_at_fermi_level_per_eV_per_atom": 0.4, "unenhanced_sommerfeld_coefficient_mJ_per_K2_per_mol_of_atoms": 0.93, "density_g_per_cm3": 5.6, "volume_Å3_per_atom": 8.03, "magnetic_order": "antiferromagnetic", "kind_of_order_is_decided_in_this_method": true, "net_moment_μB_per_formula_unit": 0.0, "dimensions_of_bonding": 3, "is_polar": false, "nearest_neighbours_Å": {"B–B": 1.71, "Cr–B": 2.14, "V–B": 2.27}, "neighbours": {"V": "12 B at 2.27 to 2.36 Å, 2 Cr at 2.81 Å and 6 V (2 at 2.96 and 4 at 2.99 Å)", "Cr": "7 B (2 at 2.14, 4 at 2.18 and 1 at 2.26 Å), 8 Cr (4 at 2.69, 2 at 2.96 and 2 at 2.99 Å) and 2 V at 2.81 Å", "B1": "3 B (1 at 1.73 and 2 at 1.76 Å), 2 Cr at 2.14 Å and 4 V at 2.28 Å", "B2": "3 B (2 at 1.71 and 1 at 1.73 Å) and 6 V (4 at 2.27 and 2 at 2.29 Å)", "B3": "2 B at 1.76 Å (114° apart), 5 Cr (4 at 2.18 and 1 at 2.26 Å) and 2 V at 2.36 Å"}, "lowest_mixture_of_other_formulas": [{"formula": "VCr2B4", "space_group": "Immm", "share_of_atoms": 0.7, "formation_energy_eV_per_atom": -0.577, "structure_is_from": "Alexandria"}, {"formula": "VB2", "space_group": "P6/mmm", "share_of_atoms": 0.3, "formation_energy_eV_per_atom": -0.774, "structure_is_from": "the Materials Project"}], "energy_above_that_mixture_meV_per_atom": -7}, "structure": {"cell": {"a": 2.994, "b": 18.133, "c": 2.957}, "sites": [["V", "4c", 0, 0.0716, 0.25], ["Cr", "4c", 0, 0.7964, 0.25], ["B", "4c", 0, 0.3806, 0.25], ["B", "4c", 0, 0.4761, 0.25], ["B", "4c", 0, 0.672, 0.25]], "relaxed_in": "r²SCAN", "before_relaxation": {"source": "a calculated one, made by putting other elements into a structure from the Materials Project or the Crystallography Open Database and relaxing it with the learned potential PET-OMat", "space_group": "Cmcm", "cell": {"a": 2.992, "b": 18.197, "c": 2.96}, "sites": [["V", "4c", 0, 0.0722, 0.25], ["Cr", "4c", 0, 0.7959, 0.25], ["B", "4c", 0, 0.3802, 0.25], ["B", "4c", 0, 0.4759, 0.25], ["B", "4c", 0, 0.6721, 0.25]]}}, "notes_on_the_results": {"notes": ["The relaxed crystal is itself among the listed phases, one from Alexandria."]}, "run_times": {"relaxation_and_ground_state": ["The learned potential PET-OMat, first guess at the structure, which DFT may not use (10 atoms): 10 s on 4 vCPUs (AMD EPYC).", "r²SCAN single point, 6 runs (10 atoms): from 8 s (120 k-points, spin-polarised) to 38 s (630 k-points, spin-polarised, light settings) on 4 vCPUs (AMD EPYC), summing to 1.7 min.", "r²SCAN single point, 21 runs (spin-polarised): from 7 s (10 atoms, 720 k-points, light settings) to 31 s (20 atoms, 400 k-points, light settings) on 16 vCPUs (AMD EPYC), summing to 5.6 min.", "r²SCAN relaxation, 8 runs (spin-polarised): from 11 s (10 atoms, 448 k-points, 5 steps) to 47 s (20 atoms, 216 k-points, 8 steps) on 16 vCPUs (AMD EPYC), summing to 2.9 min.", "r²SCAN single point with band energies (20 atoms, 600 k-points, bands at 751 k-points, spin-polarised): 69 s on 16 vCPUs (AMD EPYC).", "Together these used 2.7 vCPU-hours."]}}